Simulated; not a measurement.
{"formula": "BaRu2Ga2B", "space_group": "P4/mmm", "property": "Mössbauer parameters", "of": {"nucleus": "99Ru"}, "method": {"name": "r²SCAN", "program": "dft", "known_error": "In our tests its isomer shifts missed 11 measured ones by 0.06 mm/s on average, of a range of 1.9."}, "notes": ["The parameters are for atoms at rest. Velocities are for the γ ray of 89.4 keV. The coupling is eQVzz, for the excited level's tabulated quadrupole moment Q of +231 mb (Stone, IAEA, INDC(NDS)-0833, 2021).", "The isomer shift is against Ru metal, from the density at the nucleus by a straight line that is fitted to the measured shifts of 11 sites. Four of those are complex ions, which we calculated in salts of our own choice. We haven't compared this nucleus's calculated couplings with measured ones.", "Where the asymmetry is near 1, the signs and Vzz's axis say little."], "structure": {"cell": {"a": 4.221, "c": 6.106}, "sites": [["Ba", "1a", 0, 0, 0], ["Ru", "2e", 0, 0.5, 0.5], ["Ga", "2h", 0.5, 0.5, 0.2651], ["B", "1b", 0, 0, 0.5]], "relaxed_in": "r²SCAN", "starting_structure": "a calculated one, made by putting other elements into a structure from the Materials Project or the Crystallography Open Database and relaxing it with the learned potential PET-OMat"}, "values": {"sites": {"Ru": {"isomer_shift_mm_per_s": -0.37, "quadrupole_coupling_mm_per_s": 0.58, "Vzz_1e21_V_per_m2": 7.54, "asymmetry": 0.81, "Vzz_axis": "along c"}}}, "ground_state": {"method": "r²SCAN", "program": "dft", "energy_above_hull_meV_per_atom": 0, "magnetic_order": "none"}, "notes_on_the_results": {"notes": ["By Löwdin's projections, Ru's d orbitals hold 7.39 electrons, and dxy + dx²−y² − (dxz + dyz)/2 − dz² is −0.33, with z along the axis of Vzz. These counts move charge from anions to cations, so they compare only between sites with like neighbours, and to about 0.03 electron. A positive imbalance makes Vzz more positive, but uneven p orbitals, which aren't counted, often outweigh it."]}, "run_times": {"this_property": ["r²SCAN single point with electric field gradients (6 atoms, 3,528 k-points): 11 s on 16 vCPUs (AMD EPYC).", "r²SCAN single point with electric field gradients (6 atoms, 1,694 k-points): 19 s on 4 vCPUs (AMD EPYC).", "r²SCAN single point (6 atoms, 810 k-points): 14 s on 4 vCPUs (AMD EPYC).", "Together these used 5.1 vCPU-minutes."]}}